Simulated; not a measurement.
{"formula": "Nb2Pd8Pt", "space_group": "C2/m", "property": "optical response and colour of a metal", "method": {"name": "r²SCAN", "program": "dft", "known_error": "In our tests on 21 metals, its reflectance near 633 nm missed the measured one by 4 percentage points in the median, but by 19 to 28 in copper, TiN and AuAl₂, and in an earlier test by 38 in VN."}, "notes": ["The spectrum is that of independent particles, without local fields or spin–orbit coupling. The free electrons' damping isn't calculated, but taken as 0.1 eV. The transitions between bands are smeared by 0.1 eV, and their lifetimes, which would smooth peaks and dips, are left out.", "A reflectance is a flat surface's at normal incidence, and the colour is that of its mirror reflection in daylight. They and ε are means over polarisations. The film is free-standing and has that mean ε, and the sunlight is AM1.5G. The sphere is far smaller than the wavelength, and a value for a range is a mean over photon energy.", "The lowest plasmon is taken as the first energy at which ε₁ rises through zero with an ε₂ under 2, or under 5 if that zero is sharp. The strongest peak of energy loss can lie far higher. Over 8 eV ε₁ often grazes zero, so the plasmon can be many eV wide, and another zero could have counted. Its energy hasn't been tested against measurement."], "values": {"unscreened_plasma_energy_of_free_electrons_eV": 2.77, "least_unscreened_plasma_energy_over_polarisations_eV": 2.55, "polarisation_of_plasmon_and_onset": "in the direction in which the crystal conducts best", "lowest_plasmon_eV": 9.12, "interband_onset_eV": null, "reflectance_percent": {"450 nm": 64, "550 nm": 61, "633 nm": 61, "650 nm": 61}, "permittivity_at_633_nm": {"ε1": 3.5, "ε2": 35}, "interband_ε2": {"0.5 eV": 77, "0.75 eV": 50, "1 eV": 48, "1.25 eV": 42, "1.5 eV": 40, "2 eV": 35, "3 eV": 24, "5 eV": 6.4}, "colour_CIELAB": {"L*": 83, "a*": 0, "b*": -2, "C*": 2}, "sunlight_absorbed_by_an_opaque_piece_percent": 37, "daylight_through_a_10_nm_film_percent": 12, "width_of_hyperbolic_range_eV": 0.0, "absorption_of_a_small_sphere_in_water_um2_per_um3": {"400 to 700 nm": 8.6, "700 to 1350 nm": 3.2}, "mean_interband_ε2_from_800_to_2500_nm": 49}, "structure": {"cell": {"a": 14.24, "b": 3.921, "c": 6.236, "beta": 105.46}, "sites": [["Nb", "4i", 0.3631, 0, 0.8153], ["Pd", "4i", 0.0893, 0, 0.4487], ["Pd", "4i", 0.1816, 0, 0.9071], ["Pd", "4i", 0.2691, 0, 0.3638], ["Pd", "4i", 0.4538, 0, 0.2608], ["Pt", "2a", 0, 0, 0]], "relaxed_in": "r²SCAN", "starting_structure": "a calculated one from the Alexandria database"}, "ground_state": {"method": "r²SCAN", "program": "dft", "energy_above_hull_meV_per_atom": 16, "magnetic_order": "none"}, "notes_on_the_results": {"notes": ["The free electrons' plasma energy is 2.77 eV (2.9 along a, 2.9 along b and 2.5 perpendicular to the ab plane). The plasmon is given for light polarised in the direction in which the crystal conducts best. That polarisation's ε₁ first rises through zero at 0.69 eV, but with an ε₂ of 49 that is too damped to count as a plasmon. The lowest zero that is sharp, or has little loss, is the plasmon at 9.12 eV.", "For light polarised in the direction in which the crystal conducts best, the ε₂ of the transitions between bands is already over 1 at 0.3 eV, the lowest energy that is looked at, so no onset is given. A clear window, in which it stays under 1 just above the plasmon, is looked for only where the plasmon lies under 5 eV.", "At 633 nm, by axis, ε is −0.16 + 35i along b, 0.84 + 37i at 37° from a and 9.7 + 34i at 21° from c. Depending on the polarisation, the reflectance runs from 58 to 63%, a contrast of 4 points by the unrounded values.", "The absorption of a small sphere of it in water has no strong, clear peak between 0.5 and 5 eV, but rises to 75 μm² per μm³ by 5 eV. The sphere's plasmon needs ε₁ near −3.5 and a small ε₂.", "From 1.95 eV to 2.49 eV, ε₁ is negative for one polarisation and positive for another, and that is the widest of several such stretches. But to count as hyperbolic it has to be larger in size than ε₂ in both, and no such range is 0.05 eV wide. Within that stretch it comes nearest at 2.40 eV, where ε is −3.6 + 31i along b and 4.2 + 37i at 18° from a."]}, "run_times": {"this_property": ["r²SCAN single point with independent-particle optics (11 atoms, 392 k-points, 196-point k-mesh for the optics, 202 bands, k·p interpolation between the k-points): 81 s on 16 vCPUs (AMD EPYC)."]}}